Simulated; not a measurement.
{"formula": "Ti5C4O", "space_group": "C2/m", "property": "relaxed structure and formation energy", "method": {"name": "r²SCAN", "program": "dft", "known_error": "On alloys and other crystals with few anions or none in our tests, it missed measured formation enthalpies by 0.05 eV per atom and volumes by 1.5% on average. Its competing phases and elements may have used one too. Put on one zero, their energies agreed within 0.13 meV per atom in nine of ten, but about one magnetic run in fifty ended in another state."}, "notes": ["A learned potential took the relaxation's first steps, and DFT finished it. No distortion of lower symmetry was looked for, except any that an order of spins or orbitals brings, so the crystal may be unstable against one.", "The hull is built from a list of measured and predicted phases of these elements, in the same method. Most of those were relaxed by a learned potential and then loosely by DFT, which in a few left the potential's cell as it was.", "In our tests the cohesive energies of 22 transition metals missed by 0.4 eV per atom on average, and a compound carries its elements' errors in proportion.", "The states at the Fermi level are averaged over about 0.1 eV.", "A label such as Ti1 counts that element's sites, in the structure's order.", "The formation energy is relative to ω-Ti (lower in r²SCAN than its usual form), graphite and O₂ molecules."], "values": {"formation_energy_eV_per_atom": -1.4, "energy_above_hull_meV_per_atom": 7, "cohesive_energy_eV_per_atom": 7.07, "band_gap_eV": 0.0, "states_at_fermi_level_per_eV_per_atom": 0.3, "unenhanced_sommerfeld_coefficient_mJ_per_K2_per_mol_of_atoms": 0.71, "density_g_per_cm3": 5.01, "volume_Å3_per_atom": 10.06, "magnetic_order": "none", "dimensions_of_bonding": 3, "is_polar": false, "nearest_neighbours_Å": {"Ti–C": 2.09, "Ti–O": 2.2}, "neighbours": {"Ti1": "6 C (4 at 2.17 and 2 at 2.18 Å) [TiC₆ octahedron]", "Ti2": "5 C (3 at 2.13 and 2 at 2.18 Å) and 1 O at 2.20 Å [TiC₅O octahedron]", "Ti3": "4 C (2 at 2.09, 1 at 2.14 and 1 at 2.16 Å) and 2 O at 2.22 Å [TiC₄O₂ octahedron, angles 87 to 94°]", "C1": "6 Ti (2 at 2.09, 1 at 2.16 and 3 at 2.18 Å)", "C2": "6 Ti (3 at 2.13, 1 at 2.14 and 2 at 2.17 Å)", "O": "6 Ti (2 at 2.20 and 4 at 2.22 Å)"}, "shortest_distances_of_other_pairs_Å": {"Ti–Ti": 2.98}, "lowest_mixture_of_other_formulas": [{"formula": "Ti6C5O", "space_group": "C2/m", "share_of_atoms": 0.8, "formation_energy_eV_per_atom": -1.343, "structure_is_by_analogy": true}, {"formula": "Ti3C2O", "space_group": "C2/m", "share_of_atoms": 0.2, "formation_energy_eV_per_atom": -1.662, "structure_is_by_analogy": true}], "energy_above_that_mixture_meV_per_atom": 7}, "structure": {"cell": {"a": 10.122, "b": 3.048, "c": 7.486, "beta": 119.38}, "sites": [["Ti", "2a", 0, 0, 0], ["Ti", "4i", 0.2026, 0, 0.8066], ["Ti", "4i", 0.3961, 0, 0.6082], ["C", "4i", 0.201, 0, 0.3036], ["C", "4i", 0.3999, 0, 0.1024], ["O", "2c", 0, 0, 0.5]], "relaxed_in": "r²SCAN", "before_relaxation": {"source": "a guess, made by putting other elements into another crystal's structure, and relaxing or resizing it with learned potentials", "space_group": "C2/m", "cell": {"a": 10.148, "b": 3.055, "c": 7.509, "beta": 119.6}, "sites": [["Ti", "2a", 0, 0, 0], ["Ti", "4i", 0.2043, 0, 0.8065], ["Ti", "4i", 0.3963, 0, 0.6088], ["C", "4i", 0.201, 0, 0.3035], ["C", "4i", 0.3998, 0, 0.1023], ["O", "2c", 0, 0, 0.5]]}}, "notes_on_the_results": {"notes": ["Another structure of this formula, one from Alexandria in space group Immm, lies 2 meV per atom above the crystal, which counts as a tie, and has nearly the same volume.", "The relaxed crystal is itself among the listed phases, one built by analogy with a form of Hf₅C₄O.", "No lower state came from starting with parallel spins."]}, "run_times": {"relaxation_and_ground_state": ["The learned potential PET-MAD, first guess at the structure, which DFT may not use (10 atoms): 10 s on 4 vCPUs (Intel Xeon).", "r²SCAN single point, 2 runs (10 atoms): 5 s (300 k-points, light settings) and 9 s (108 k-points, spin-polarised) on 4 vCPUs (AMD EPYC).", "r²SCAN single point, 3 runs (10 atoms): from 8 s to 9 s (both of those: 300 k-points, spin-polarised, light settings) on 16 vCPUs, summing to 25 s.", "r²SCAN relaxation (10 atoms, 400 k-points, 5 steps): 9 s on 16 vCPUs (AMD EPYC).", "r²SCAN single point with band energies (10 atoms, 432 k-points, bands at 571 k-points): 9 s on 16 vCPUs (AMD EPYC).", "Together these used 13 vCPU-minutes."]}}